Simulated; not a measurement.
{"formula": "SbH3SO4F6", "space_group": "P-1", "property": "refractive index and optical absorption", "method": {"name": "r²SCAN+rVV10 by independent particles, moved to HSE06's gap, without excitons, local fields, phonons or spin–orbit coupling", "program": "dft", "known_error": "In our tests on three crystals of molecules or rare-gas atoms the refractive index was 6 to 9% too high, partly because their relaxed cells are denser than the measured ones."}, "notes": ["If p, d or f levels of Sb form a band edge, spin–orbit coupling mixes them, which can brighten a weak or forbidden transition, though not one that parity forbids, and can shrink the spread between polarisations.", "The onsets rest on HSE06's gap, which is too narrow in such crystals, and leave out excitons, which lower a real edge and so take back much of that error, or reverse it. In our two tests, that gap lay 0.3 and 0.4 eV above the measured edge of absorption.", "The remaining notes are on the crystal's structure and ground state.", "In a crystal of molecules, the gap in r²SCAN+rVV10 was typically 35 to 45% narrower than by G₀W₀ in our tests."], "structure": {"cell": {"a": 4.958, "b": 7.676, "c": 9.418, "alpha": 87.33, "beta": 74.43, "gamma": 88.75}, "sites": [["Sb", "2i", 0.163, 0.2496, 0.3233], ["H", "2i", 0.1682, 0.0151, 0.8358], ["H", "2i", 0.1756, 0.4712, 0.8452], ["H", "2i", 0.4273, 0.7231, 0.4126], ["S", "2i", 0.4219, 0.24, 0.8187], ["O", "2i", 0.1948, 0.113, 0.8978], ["O", "2i", 0.3063, 0.8001, 0.1698], ["O", "2i", 0.3188, 0.4118, 0.8895], ["O", "2i", 0.3895, 0.2524, 0.6619], ["F", "2i", 0.0462, 0.4508, 0.2256], ["F", "2i", 0.12, 0.8776, 0.7306], ["F", "2i", 0.1106, 0.6898, 0.5012], ["F", "2i", 0.2724, 0.0518, 0.4186], ["F", "2i", 0.4249, 0.3894, 0.3762], ["F", "2i", 0.4213, 0.1966, 0.1445]], "relaxed_in": "r²SCAN+rVV10", "starting_structure": "a measured one, of the deuterated compound, from the Crystallography Open Database"}, "values": {"refractive_index_at_long_wavelengths": 1.48, "electronic_permittivity": 2.19, "refractive_index_at_589_nm": 1.49, "refractive_index_at_589_nm_by_polarisation": {"at 30° from b": 1.47, "at 34° from c": 1.48, "at 10° from a": 1.51}, "birefringence_at_long_wavelengths": 0.036, "birefringence_at_589_nm": 0.037, "abbe_number": 85, "onset_of_direct_absorption_at_1_per_μm_eV": 7.42, "onset_above_band_gap_eV": 0.64, "onset_of_direct_absorption_at_10_per_μm_eV": 8.19, "direct_absorption_at_589_nm_per_μm": 0, "efficiency_of_an_ideal_solar_cell_0.5_μm_thick_by_direct_absorption_percent": 0.0}, "ground_state": {"method": "r²SCAN+rVV10", "program": "dft", "energy_above_hull_meV_per_atom": 0, "magnetic_order": "none"}, "notes_on_the_results": {"notes": ["Every transition is moved up by 1.30 eV, which makes the least direct gap 6.82 eV, as in HSE06. The band gap in HSE06 is 6.77 eV, and without phonons nothing is absorbed between the two.", "The transition across r²SCAN+rVV10's least direct gap, at Γ, is forbidden or nearly so: its Kane energy 2|p|²/m is under 0.01 eV. The first transition at that point whose mean Kane energy is 1 eV or more lies 1.16 eV higher.", "Direct absorption that is under 1 per μm, but can still matter in a thick piece, begins at the least direct gap of 6.82 eV.", "Some polarisation reaches 1 per μm at 7.30 eV, and at 7.58 eV all of them do, a spread of 0.28 eV. The first polarisation lies at 22° from c and the last at 47° from a, 75° apart.", "Up to 14 eV, the mean ε₂, smoothed by 0.1 eV, has peaks of 1.0 at 8.8 eV, 3.2 at 11.4 eV and 3.1 at 11.8 eV.", "The remaining notes are on the crystal's structure and ground state.", "Its volume ends 7% smaller than in the measured structure from which it began. The calculation leaves out thermal and zero-point expansion."]}, "run_times": {"this_property": ["HSE06 single point with band energies (30 atoms, 16 k-points, bands at 6 k-points): 21 s on 16 vCPUs (AMD EPYC).", "r²SCAN+rVV10 single point with independent-particle optics (30 atoms, 54 k-points, 175 bands, k·p interpolation between the k-points): 39 s on 16 vCPUs (AMD EPYC).", "r²SCAN+rVV10 single point with independent-particle optics (30 atoms, 54 k-points, 1 k-point for the optics, 57 empty bands): 17 s on 16 vCPUs (AMD EPYC).", "Together these used 21 vCPU-minutes."]}}